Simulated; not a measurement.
{"formula": "K3SrCm2O6", "space_group": "C2/m", "property": "relaxed structure and formation energy", "method": {"name": "r²SCAN", "program": "dft", "known_error": "On compounds of Pa to Cm in our tests, with or without rVV10, it missed over 50 measured formation enthalpies by 0.07 to 0.08 eV per atom and 147 volumes by 2.2% on average."}, "notes": ["DFT took every step of the relaxation. No distortion of lower symmetry was looked for, except any that an order of spins or orbitals brings, so the crystal may be unstable against one.", "The values with spin–orbit coupling rest on a further run, with no atom moved and the spins started along c. All the others leave it out. With Pa to Cm we haven't tested the coupling's effect on the formation energy against measurement, and it can differ much between functionals and between programs.", "The hull is built from a list of measured and predicted phases of these elements, in the same method. Most of those were relaxed by a learned potential and then loosely by DFT, which in a few left the potential's cell as it was.", "In our tests the cohesive energies of Th to Cm missed by up to 1 eV per atom.", "The density takes Cm's mass number as 247.", "The states at the Fermi level are averaged over about 0.1 eV.", "A label such as K1 counts that element's sites, in the structure's order.", "Our list of phases has no other structure of this formula, so none was compared.", "Nearly all the compounds of Cm from which the hull is built are copies of like elements' compounds, so a missing competing phase is likelier than usual.", "A partly filled 5f shell has several states in r²SCAN, and a calculation can end in one that is up to 0.1 eV per atom above the lowest, with another gap and another ranking of the magnetic orders.", "The moments on curium are the spins alone, without the orbital moment, which opposes the spin and is usually as large or larger. The real moments on curium, and their order, may be quite different, or they may vanish.", "Curium has no stable isotope, so this crystal is radioactive.", "r²SCAN can choose the wrong magnetic order in a metal."], "caution": "Some of these results are doubtful; see the notes after them.", "structure": {"cell": {"a": 6.176, "b": 10.831, "c": 6.528, "beta": 107.82}, "sites": [["K", "2a", 0, 0, 0], ["K", "4g", 0, 0.3367, 0], ["Sr", "2d", 0, 0.5, 0.5], ["Cm", "4h", 0, 0.1654, 0.5], ["O", "4i", 0.2097, 0, 0.6949], ["O", "8j", 0.2506, 0.3221, 0.6927]], "relaxed_in": "r²SCAN", "before_relaxation": {"source": "a guess, made by putting other elements into another crystal's structure, with its cell estimated from like compounds, by learned potentials and a fit to DFT's volumes", "space_group": "C2/m", "cell": {"a": 6.204, "b": 10.743, "c": 6.489, "beta": 108.68}, "sites": [["K", "2a", 0, 0, 0], ["K", "4g", 0, 0.3358, 0], ["Sr", "2d", 0, 0.5, 0.5], ["Cm", "4h", 0, 0.1668, 0.5], ["O", "4i", 0.208, 0, 0.6927], ["O", "8j", 0.2424, 0.3216, 0.6921]]}}, "values": {"formation_energy_eV_per_atom": -2.579, "energy_above_hull_meV_per_atom": 0, "cohesive_energy_eV_per_atom": 4.99, "band_gap_eV": 0.0, "states_at_fermi_level_per_eV_per_atom": 0.24, "unenhanced_sommerfeld_coefficient_mJ_per_K2_per_mol_of_atoms": 0.58, "density_g_per_cm3": 6.35, "volume_Å3_per_atom": 17.32, "magnetic_order": "antiferromagnetic", "kind_of_order_is_decided_in_this_method": false, "net_moment_μB_per_formula_unit": 0.0, "formation_energy_with_spin_orbit_eV_per_atom": -2.592, "band_gap_with_spin_orbit_eV": 0.0, "states_at_fermi_level_with_spin_orbit_per_eV_per_atom": 0.44, "dimensions_of_bonding": 3, "is_polar": false, "nearest_neighbours_Å": {"Cm–O": 2.27, "Sr–O": 2.5, "K–O": 2.69}, "neighbours": {"K1": "6 O (2 at 2.69 and 4 at 2.87 Å) [KO₆ octahedron, angles 76 to 104°]", "K2": "6 O (2 at 2.73, 2 at 2.85 and 2 at 2.89 Å) [KO₆ octahedron, angles 76 to 103°]", "Sr": "6 O (2 at 2.50 and 4 at 2.55 Å) [SrO₆ octahedron, angles 80 to 100°]", "Cm": "6 O (2 at 2.27, 2 at 2.34 and 2 at 2.38 Å) [CmO₆ octahedron, angles 79 to 96°]", "O1": "2 Cm at 2.34 Å, 1 Sr at 2.50 Å and 3 K (1 at 2.69 and 2 at 2.85 Å)", "O2": "2 Cm at 2.27 and 2.38 Å, 1 Sr at 2.55 Å and 3 K (1 at 2.73, 1 at 2.87 and 1 at 2.89 Å)"}, "shortest_distances_of_other_pairs_Å": {"K–K": 3.54, "Sr–Cm": 3.57, "Cm–Cm": 3.58, "K–Sr": 3.71, "K–Cm": 3.72}, "lowest_mixture_of_other_formulas": [{"formula": "K2CmO3", "space_group": "C2/m", "share_of_atoms": 0.5, "formation_energy_eV_per_atom": -2.291, "structure_is_by_analogy": true}, {"formula": "KCmO2", "space_group": "R-3m", "share_of_atoms": 0.333, "formation_energy_eV_per_atom": -2.768, "structure_is_by_analogy": true}, {"formula": "SrO", "space_group": "Fm-3m", "share_of_atoms": 0.167, "formation_energy_eV_per_atom": -2.976, "structure_is_from": "the Materials Project"}], "energy_above_that_mixture_meV_per_atom": -15}, "notes_on_the_results": {"notes": ["Through its 6 O, Sr shares edges with 6 Cm. Through its 6 O, Cm shares edges with 3 Sr and 3 Cm. That count leaves out K.", "The formation energy is relative to bcc K, fcc Sr (ferromagnetic in r²SCAN, unlike the real metal; the moments lower that metal by about 8 meV per Sr atom), antiferromagnetic distorted double hcp Cm and O₂ molecules.", "The relaxed crystal is itself among the listed phases, one built by analogy with a form of K₃SrCe₂O₆.", "The magnetic order is undecided, since the lowest states are too close to rank with confidence.", "Its Fermi level lies about 0.3 eV below a gap of about 2.8 eV, with 2 holes between them for every 24 atoms. r²SCAN puts the filled 5f levels of curium too high and the empty ones too low, which can close a gap. Such salts are usually insulators, so the real crystal may well have a gap."]}, "run_times": {"relaxation_and_ground_state": ["r²SCAN single point (12 atoms, 45 k-points, spin-polarised): 12 s on 4 vCPUs (AMD EPYC).", "r²SCAN single point, 20 runs (spin-polarised): from 7 s (12 atoms, 135 k-points, light settings) to 70 s (12 atoms, 448 k-points) on 16 vCPUs, summing to 13 min.", "r²SCAN relaxation, 2 runs (spin-polarised): 65 s (24 atoms, 90 k-points, 5 steps) and 3.3 min (12 atoms, 192 k-points, 16 steps) on 16 vCPUs.", "r²SCAN single point with band energies (24 atoms, 256 k-points, bands at 150 k-points, spin-polarised): 2.6 min on 16 vCPUs (Intel Xeon).", "r²SCAN single point with density of states (24 atoms, 54 k-points, 432-point k-mesh for the density of states, spin-polarised): 51 s on 16 vCPUs (Intel Xeon).", "r²SCAN+SOC single point with density of states (24 atoms, 54 k-points, 432-point k-mesh for the density of states): 6.8 min on 16 vCPUs (AMD EPYC).", "Together these used 7.4 vCPU-hours."]}}